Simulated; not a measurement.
{"title": "On LiF(100), one Li atom takes 1 CF₃COO in exchange for the surface's halide", "sort": "ligand exchange", "process": "A model of a step in thermal atomic layer etching. Materials and reagents are varied systematically, so this pair needn't be a known or workable etch.", "surface": "LiF(100). The reacting atom is one of the top Li atoms, chosen for its low coordination. It starts with 5 F as neighbours, of which no F is terminal.", "notation": "Each energy is that of its equation's right side less the left, so it's negative where energy is released. What isn't in square brackets is a gas.", "series": [{"series": "On fluorides and fluorinated surfaces, a metal atom takes 1 CF₃COO in exchange for the surface's halide", "what_changes": "the surface", "here": "LiF(100)"}, {"series": "On LiF(100), one Li atom takes 1 of an anionic ligand in exchange for the surface's halide", "what_changes": "the ligand", "here": "CF₃COO"}, {"series": "On fluorides and fluorinated surfaces, a metal atom takes as many CF₃COO as its valence", "what_changes": "the surface", "here": "LiF(100)"}], "method": {"slab": "The slab was cut from the crystal, at r²SCAN+rVV10's lattice, as a stoichiometric and nonpolar one whose ending the learned potential PET-MAD chose. Both its sides were relaxed in r²SCAN+rVV10 before its lowest atoms were held. For this record DFT relaxed all but the 60 held atoms of the slab's 150 (Li₇₅F₇₅), in a periodic cell of 11.58 by 11.58 Å at 118° (1.18 nm²) that is 27.5 Å high.", "dft": "Plane-wave PAW DFT in our DFT code, with a cutoff of 570 eV (around which the plane waves fade out), the Γ point alone, Gaussian smearing of 0.02 eV and a dipole correction. Each gas is one molecule in a box, at the same cutoff. Structures were converged on r²SCAN+rVV10's own forces, to 0.03 eV/Å unless a doubt says otherwise, by our optimiser, in which a learned potential only chooses the next point. Each energy is then a single point with a search for lower electronic states, magnetic ones included. The values in HSE06-D3(BJ), rev-vdW-DF2, RPBE and ωB97M-V are such single points on r²SCAN+rVV10's structures, and not those methods' own minima or saddles. RPBE has no dispersion term, so can put a state that dispersion binds, as it does a large adsorbed molecule, far too high.", "search": "Each changed surface was searched with the potential PET-MAD-S 1.6, learned from r²SCAN without spin, with D3(BJ) added, in 144 to 480 relaxations from random starts, short hot dynamics, ligands placed anew and hops of anions. Only forms in which every ligand is whole and bonded to the reacting atom, and no other metal atom has moved by over 1.6 Å, were counted. Those counts include a deeper search, from new starts and with more moves of anions, for the surface without its Li atom and 1 F. The vacancy was also searched without the limit on moves, which gained 0.1 eV at most. Molecules' shapes and spins were searched with the learned potential OrbMol-v2. DFT relaxed the lowest one or few of each, and its own lowest is given. A lower form may exist.", "crystal": "The bulk crystal is LiF in the space group Fm-3m, relaxed in r²SCAN+rVV10, with a 9×9×9 mesh of k-points."}, "known_errors": ["This sort missed our check against the temperatures at which chlorosilanes and TiCl₄ begin to etch fluoride powders, which tests only an order. Over 17 cases, the energy of an atom's whole removal from one flat face in r²SCAN+rVV10 put 28 of 38 like pairs (74%) in the measured order, where the mark was 75% and chance gives 50%. Those cases rest on seven slabs, and no other ligand or sort of surface was tested.", "A search with twice the effort and another seed led DFT to a form of one of the changed surfaces over 0.1 eV lower in 11 of 46 repeated cases (by up to 1.33 eV). Those repeats were made without any deeper search. On halides, slabs with 1.5 to 2.1 times the atoms changed 12 cases' energies by 0.076 eV on average (2.1% of their mean size), and by at most 0.22. VASP, on the same structures and where it found the same total moments, changed 26 cases' energies by 0.035 eV on average (1.3% of their mean size), and by at most 0.18. A finer k-mesh changed 24 cases' energies by 0.007 eV on average (0.2% of their mean size), and by at most 0.08.", "With two or more ligands on the atom, one search alone can miss a far lower form. ", "Molecules and crystals passed our check of the changes between like cases, against measured or tabulated enthalpies, which include the vibrations that these energies lack. r²SCAN+rVV10's mean errors, with their shares of the enthalpies' mean size, were 0.17 eV (5%) for 19 sublimations of halides, 0.10 eV (9%) for 13 gaseous dimers and adducts, 0.31 eV (33%) for 9 gas reactions that each exchange two to four F for Cl (half of it from InF₃ alone) and 0.33 eV (35%) for 4 reactions that form gaseous acetylacetonates. In the first two groups its values mostly lie above the enthalpies. On r²SCAN+rVV10's structures the four shares were 4, 8, 50 and 52% in HSE06-D3(BJ); 11, 10, 39 and 46% in rev-vdW-DF2; 43, 42, 41 and 53% in RPBE; 4, 5, 35 and 24% in ωB97M-V.", "Energies are electronic ones, extrapolated to no smearing, with no zero-point, thermal or entropy terms and no spin–orbit coupling. They hold for this slab and coverage, and the slab's size wasn't varied for this case.", "These are differences between minima. No barrier was calculated, nor any decomposition of the ligands, and each gas is the one written molecule, though some would condense or form larger ones."], "values": [{"quantity": "energy to take up the last ligand from its acid", "definition": "[the starting surface] + CF₃COOH → [the surface with 1 CF₃COO on its Li atom and 1 F fewer] + HF", "eV": {"r²SCAN+rVV10": 0.26, "HSE06-D3(BJ)": 0.19, "rev-vdW-DF2": 0.34, "RPBE": 0.73, "ωB97M-V": 0.26}, "agreement": "The 4 methods with dispersion agree on the sign, and span 0.15 eV, or 58% of r²SCAN+rVV10's value. RPBE, without dispersion, has the same sign as r²SCAN+rVV10."}, {"quantity": "energy for the atom to leave with its ligands", "definition": "[the surface with 1 CF₃COO on its Li atom and 1 F fewer] → [the surface without its Li atom and 1 F] + Li(CF₃COO)", "eV": {"r²SCAN+rVV10": 3.27, "HSE06-D3(BJ)": 3.38, "rev-vdW-DF2": 2.88, "RPBE": 1.96, "ωB97M-V": 3.19}, "agreement": "The 4 methods with dispersion agree on the sign, and span 0.50 eV, or 15% of r²SCAN+rVV10's value. RPBE, without dispersion, has the same sign as r²SCAN+rVV10."}, {"quantity": "energy for the atom to leave as its plain halide", "definition": "[the starting surface] → [the surface without its Li atom and 1 F] + LiF", "eV": {"r²SCAN+rVV10": 4.18, "HSE06-D3(BJ)": 4.22, "rev-vdW-DF2": 3.79, "RPBE": 3.25, "ωB97M-V": 4.07}, "agreement": "The 4 methods with dispersion agree on the sign, and span 0.43 eV, or 10% of r²SCAN+rVV10's value. RPBE, without dispersion, has the same sign as r²SCAN+rVV10."}, {"quantity": "energy of the whole removal from this site", "definition": "[the starting surface] + CF₃COOH → [the surface without its Li atom and 1 F] + Li(CF₃COO) + HF", "eV": {"r²SCAN+rVV10": 3.53, "HSE06-D3(BJ)": 3.57, "rev-vdW-DF2": 3.22, "RPBE": 2.69, "ωB97M-V": 3.45}, "agreement": "The 4 methods with dispersion agree on the sign, and span 0.35 eV, or 10% of r²SCAN+rVV10's value. RPBE, without dispersion, has the same sign as r²SCAN+rVV10."}, {"quantity": "energy of the whole removal from the bulk crystal", "definition": "[one Li atom's share of the bulk crystal] + CF₃COOH → Li(CF₃COO) + HF", "eV": {"r²SCAN+rVV10": 2.37, "HSE06-D3(BJ)": 2.46, "rev-vdW-DF2": 2.16, "RPBE": 1.77, "ωB97M-V": 2.31}, "agreement": "The 4 methods with dispersion agree on the sign, and span 0.30 eV, or 13% of r²SCAN+rVV10's value. RPBE, without dispersion, has the same sign as r²SCAN+rVV10."}], "states": {"about": "All of these are r²SCAN+rVV10's, unless a key names another method. An atom's number is its place in the cell, and a bonded neighbour is any atom within about 1.3 times the sum of the covalent radii. A slab's gap and edges are those of the whole thin slab at its k-points, surface states and underside included, so they aren't the material's own. Where a molecule has no bound empty level, its LUMO is a state of its box. The dipole is the whole cell's, and is positive where its positive end is on top. Numbers differ from state to state. Positions are those of the reacting atom, its ligands and their bonded neighbours, or of the atoms around a vacancy, with the vacuum along +z.", "each": [{"state": "the starting surface", "formula": "Li₇₅F₇₅", "bonded_neighbours_Å": {"Li52": "F110 1.95, F129 1.99, F124 1.99, F122 1.99, F123 1.99"}, "bonds_that_tie_it_to_the_surface_Å": {"Li52": [1.95, 1.99, 1.99, 1.99, 1.99]}, "bader_charges_e": {"Li52": 0.92}, "gap_eV": {"r²SCAN+rVV10": 7.77, "HSE06-D3(BJ)": 8.75}, "band_edges_from_the_vacuum_eV": {"r²SCAN+rVV10": {"highest_filled": -8.18, "lowest_empty": -0.41}, "HSE06-D3(BJ)": {"highest_filled": -9.27, "lowest_empty": -0.53}}, "dipole_e_Å": -0.02, "positions_Å": "Li52 5.80 5.79 13.93; F110 5.79 5.79 11.98; F122 6.81 7.50 13.99; F123 4.77 4.09 13.99; F124 7.50 4.77 13.99; F129 4.09 6.81 13.99"}, {"state": "the surface with 1 CF₃COO on its Li atom and 1 F fewer", "formula": "Li₇₅C₂O₂F₇₇", "other_starts_relaxed_by_dft_lie_higher_by_eV": [0.0, 0.0], "bonded_neighbours_Å": {"Li52": "F122 1.90, F110 2.00, F123 2.02, F128 2.03, F155 2.24, O150 2.05"}, "bonds_that_tie_it_to_the_surface_Å": {"Li52": [1.9, 2.0, 2.02, 2.03]}, "ligands'_bonds_to_metal_atoms_Å": ["CF₃COO: O150–Li52 2.05, O150–Li53 2.18, O150–Li56 2.27, O150–Li62 2.18, C151–Li56 2.42, F155–Li52 2.24, O156–Li56 2.08"], "rise_from_its_starting_place_Å": 0.09, "bader_charges_e": {"Li52": 0.91, "O150": -1.35, "O156": -1.23, "sum over the ligands": -0.94}, "gap_eV": {"r²SCAN+rVV10": 5.72, "HSE06-D3(BJ)": 7.19}, "band_edges_from_the_vacuum_eV": {"r²SCAN+rVV10": {"highest_filled": -7.56, "lowest_empty": -1.84}, "HSE06-D3(BJ)": {"highest_filled": -8.53, "lowest_empty": -1.35}}, "dipole_e_Å": -0.44, "positions_Å": "Li52 5.85 5.88 14.02; Li53 6.57 3.01 13.92; Li56 3.68 2.23 14.12; Li62 2.96 5.19 13.91; F110 5.78 5.77 12.02; F122 6.83 7.52 13.98; F123 7.52 4.76 13.98; F128 4.07 6.85 13.97; O150 4.81 4.17 14.45; C151 4.53 3.87 15.67; C152 4.79 5.01 16.69; F153 5.14 4.57 17.89; F154 3.66 5.74 16.83; F155 5.76 5.86 16.26; O156 4.05 2.83 16.08"}, {"state": "CF₃COOH", "formula": "C₂HO₂F₃", "bonded_neighbours_Å": {"H1": "O2 0.97"}, "bader_charges_e": {"H1": 0.61, "O8": -1.18}}, {"state": "HF", "formula": "HF", "bonded_neighbours_Å": {"H1": "F2 0.92"}, "bader_charges_e": {"H1": 0.72, "F2": -0.72}}, {"state": "the surface without its Li atom and 1 F", "formula": "Li₇₄F₇₄", "other_starts_relaxed_by_dft_lie_higher_by_eV": [0.29, 0.37], "bonded_neighbours_Å": {"F109": "Li59 1.89, Li22 1.92, Li50 1.93, Li53 1.93, Li51 1.97", "F123": "Li46 1.85, Li73 1.90, Li52 1.90, Li51 1.93", "F121": "Li57 1.85, Li74 1.89, Li73 1.93, Li50 1.95", "F122": "Li61 1.85, Li55 1.89, Li52 1.93, Li53 1.96", "Li59": "F92 1.85, F109 1.89, F112 1.97, F111 1.97, F113 2.01", "Li57": "F130 1.83, F121 1.85, F111 1.93, F126 1.95", "Li61": "F129 1.83, F122 1.85, F112 1.93, F127 1.94", "Li60": "F132 1.81, F127 1.90, F126 1.90, F113 1.91"}, "gap_eV": {"r²SCAN+rVV10": 7.39, "HSE06-D3(BJ)": 8.46}, "dipole_e_Å": -0.04, "positions_Å": "Li57 5.30 8.70 13.92; Li59 4.14 6.78 11.80; Li60 2.19 7.95 13.91; Li61 3.00 4.86 13.92; F109 5.76 5.81 11.91; F121 6.83 7.66 14.01; F122 4.63 3.99 14.01; F123 7.63 4.69 14.00"}, {"state": "Li(CF₃COO)", "formula": "LiC₂O₂F₃", "bonded_neighbours_Å": {"Li1": "O2 1.87, O8 1.88, C3 2.09"}, "bader_charges_e": {"Li1": 0.93, "O2": -1.3, "O8": -1.29}, "homo_lumo_gap_eV": {"r²SCAN+rVV10": 6.0, "HSE06-D3(BJ)": 6.84}, "positions_Å": "Li1 8.11 6.07 6.30; O2 9.13 7.43 7.10; C3 8.05 7.61 7.72; C4 8.05 8.76 8.76; F5 6.86 8.90 9.36; F6 8.97 8.53 9.71; F7 8.35 9.93 8.17; O8 7.01 6.95 7.55"}, {"state": "LiF", "formula": "LiF", "bonded_neighbours_Å": {"Li1": "F2 1.57"}, "bader_charges_e": {"Li1": 0.93, "F2": -0.93}}]}, "run_times": ["r²SCAN+rVV10 relaxation in our DFT code, with the learned potential PET-MAD choosing the steps, 10 runs (148 to 156 atoms): 31 to 196 s each on 16 vCPUs (AMD EPYC, Intel Xeon).", "r²SCAN+rVV10 single point in our DFT code, with a search for lower electronic states, 10 runs (148 to 156 atoms): 37 to 180 s each on 16 vCPUs (AMD EPYC, AMD EPYC 9755, Intel Xeon Platinum 8259CL).", "search for low forms with the learned potential PET-MAD and D3(BJ), 5 runs (148 to 156 atoms): 1,423 to 4,570 s each on 16 vCPUs (AMD EPYC).", "search for low forms with the learned potential PET-MAD and D3(BJ) (150 atoms): 2,398 s on 32 vCPUs (AMD EPYC).", "rev-vdW-DF2 single point in our DFT code, with a search for lower electronic states, 4 runs (148 to 156 atoms): 28 to 76 s each on 16 vCPUs (AMD EPYC, AMD EPYC 9755).", "RPBE single point in our DFT code, with a search for lower electronic states, 4 runs (148 to 156 atoms): 17 to 50 s each on 16 vCPUs (AMD EPYC, AMD EPYC 9755).", "HSE06-D3(BJ) single point in our DFT code, with a search for lower electronic states, 3 runs (148 to 150 atoms): 11 to 21 s each on one H200.", "ωB97M-V single point in our DFT code, with a search for lower electronic states, 3 runs (148 to 150 atoms): 18 to 25 s each on one H200.", "HSE06-D3(BJ) single point in our DFT code, with a search for lower electronic states (156 atoms): 14 s on one H100.", "ωB97M-V single point in our DFT code, with a search for lower electronic states (156 atoms): 29 s on one H100.", "search for a molecule's low forms with the learned potential OrbMol-v2, 4 runs (2 to 8 atoms): 13 to 22 s each on 8 vCPUs (AMD EPYC).", "r²SCAN+rVV10 relaxation of a molecule in our DFT code, with the learned potential OrbMol-v2 choosing the steps, 4 runs (2 to 8 atoms): 12 to 55 s each on 16 vCPUs (AMD EPYC, Intel Xeon).", "r²SCAN+rVV10 single point of a molecule in our DFT code, with a search for lower electronic states, 4 runs (2 to 8 atoms): 32 to 55 s each on 8 vCPUs (AMD EPYC, Intel Xeon).", "rev-vdW-DF2 single point of a molecule in our DFT code, with a search for lower electronic states, 4 runs (2 to 8 atoms): 18 to 37 s each on 8 vCPUs (AMD EPYC, Intel Xeon).", "RPBE single point of a molecule in our DFT code, with a search for lower electronic states, 4 runs (2 to 8 atoms): 9 to 20 s each on 8 vCPUs (AMD EPYC, Intel Xeon).", "HSE06-D3(BJ) single point of a molecule in our DFT code, with a search for lower electronic states (8 atoms): 15 s on one H200.", "ωB97M-V single point of a molecule in our DFT code, with a search for lower electronic states (8 atoms): 19 s on one H200.", "HSE06-D3(BJ) single point of a molecule in our DFT code, with a search for lower electronic states, 2 runs (2 atoms): 18 to 19 s each on 8 vCPUs (AMD EPYC).", "ωB97M-V single point of a molecule in our DFT code, with a search for lower electronic states, 2 runs (2 atoms): 49 to 66 s each on 8 vCPUs (AMD EPYC).", "HSE06-D3(BJ) single point of a molecule in our DFT code, with a search for lower electronic states (8 atoms): 10 s on one H100.", "ωB97M-V single point of a molecule in our DFT code, with a search for lower electronic states (8 atoms): 14 s on one H100.", "r²SCAN+rVV10 single point of the bulk crystal in our DFT code, with a search for lower electronic states (2 atoms): 3 s on 16 vCPUs (AMD EPYC).", "rev-vdW-DF2 single point of the bulk crystal in our DFT code, with a search for lower electronic states (2 atoms): 4 s on 16 vCPUs (AMD EPYC).", "RPBE single point of the bulk crystal in our DFT code, with a search for lower electronic states (2 atoms): 3 s on 16 vCPUs (AMD EPYC).", "HSE06-D3(BJ) single point of the bulk crystal in our DFT code, with a search for lower electronic states (2 atoms): 16 s on 16 vCPUs (AMD EPYC).", "ωB97M-V single point of the bulk crystal in our DFT code, with a search for lower electronic states (2 atoms): 17 s on one H200."]}